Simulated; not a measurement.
{"formula": "La2Pd6Sb3", "space_group": "P-62m", "property": "electric field gradients and quadrupole couplings", "method": {"name": "r²SCAN", "program": "our DFT code", "known_error": "In our tests on 74 crystals, 83 quadrupole couplings of various elements lay typically 10% from the measured ones, and within 25% four times in five, though small ones can be far off."}, "notes": ["The gradients are for atoms at rest. Vzz is the tensor's principal value of largest size. A coupling is the size of eQVzz/h, for the isotope's tabulated quadrupole moment Q (Stone, IAEA, INDC(NDS)-0833, 2021). A site's number counts its element's sites in the structure's order.", "Spin–orbit coupling is left out, which can move the gradients at and beside Sb. In our tests it moved some heavy elements' by next to nothing, and Bi's in Bi₂Se₃ by over half."], "caution": "Some of these results are doubtful; see the notes after them.", "structure": {"cell": {"a": 7.793, "c": 4.557}, "sites": [["La", "2c", "1/3", "2/3", 0], ["Pd", "3f", 0.2018, 0, 0], ["Pd", "3g", 0.7019, 0, 0.5], ["Sb", "3g", 0.3671, 0, 0.5]], "relaxed_in": "r²SCAN", "starting_structure": "a guess, made by putting other elements into a known structure and scaling its cell"}, "values": {"sites": {"La": {"Vzz_1e21_V_per_m2": 3.34, "asymmetry": 0.0, "isotope": "139La", "quadrupole_coupling_size_MHz": 16.6, "highest_NQR_line_MHz": 3.56}, "Pd1": {"Vzz_1e21_V_per_m2": -2.49, "asymmetry": 0.13, "isotope": "105Pd", "quadrupole_coupling_size_MHz": 39.7, "highest_NQR_line_MHz": 11.9}, "Pd2": {"Vzz_1e21_V_per_m2": 0.39, "asymmetry": 0.26, "isotope": "105Pd", "quadrupole_coupling_size_MHz": 6.22, "highest_NQR_line_MHz": 1.84}, "Sb": {"Vzz_1e21_V_per_m2": -2.99, "asymmetry": 0.94, "Vzz_axis": "at right angles to c", "isotope": "121Sb", "quadrupole_coupling_size_MHz": 39.2, "highest_NQR_line_MHz": 10.5}}}, "ground_state": {"method": "r²SCAN", "program": "our DFT code", "energy_above_hull_meV_per_atom": 76, "magnetic_order": "none"}, "notes_on_the_results": {"notes": ["By Löwdin's projections, Sb's p orbital along the axis of Vzz holds 1.21 electrons, and the two across it 1.18 each on average. These counts move charge from anions to cations, so they compare only between sites with like neighbours, and to about 0.03 electron. In our tests an imbalance of under 0.2 electron followed the gradient poorly.", "The gradient at Pd1 and Pd2 is what is left of large parts that cancel. In our repeats of gradients over 0.3 × 10²¹ V/m² that passed our other checks, our DFT code's and VASP's sizes differed by over a quarter at 3 of 36 sites of Pd and 12 of 55 of Pt.", "At La, Pd1 and Pd2, a coarser mesh of k-points may change the gradient by up to a quarter, or by 0.04 × 10²¹ V/m² where it is small.", "Where the asymmetry is near 1, Vzz's sign and axis say little."]}, "run_times": {"this_property": ["Our DFT code, r²SCAN single point with electric field gradients, 2 runs (11 atoms): 59 s (539 k-points) and 83 s (896 k-points) on 4 vCPUs (Intel Xeon).", "Our DFT code, r²SCAN single point (11 atoms, 539 k-points): 1.9 min on 4 vCPUs (Intel Xeon).", "Together these used 17 vCPU-minutes."]}}